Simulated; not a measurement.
{"property": "how strain changes a hop's barrier", "host": "monoclinic ZrO2", "formula": "ZrO2", "defect": "an interstitial Zn", "symbol": "Zn_i", "method": "Plane-wave PAW DFT, in a supercell of 144 sites with one k-point away from Γ, Gaussian smearing of 0.01 eV and no symmetry, at 0 K and without vibrations, dispersion or spin–orbit coupling. The starts are the lowest form and the highest saddle of the lowest path for long-range travel that a search with elastic bands had found in r²SCAN, without strain and with an older build. r²SCAN relaxed the atoms to 0.005 eV/Å without strain, and to 0.01 at each strain of the series. The saddle, to twice those forces, came from a minimum-mode search that tested its curvature and order once but not its ends, and was mostly followed by relaxations across that mode and our own Newton steps along it. HSE06 and PBEsol each moved the atoms again, without strain. Each method has its own lattice and elastic constants, and its cutoff's middle is 570 eV in r²SCAN, 510 eV in HSE06 and 510 eV in PBEsol. Each relaxed cell was searched for lower electronic states. A strained one starts from the unstrained structure and magnetic order, so another form may come lower under strain. Dipoles come from the stress less the perfect supercell's, averaged over the defect's own symmetry. Charged formation energies have Kumagai and Oba's correction, with r²SCAN's static permittivity and its slope in the strain. Their dipoles take the band edge's own slope, in place of the program's estimated offset. A barrier is a plain difference of energies.", "known_error": "This kind missed its check against measurements. The main methods missed five measured migration volumes, all small, by 93% of their mean size on average. Only one was in a host with a gap, germanium, where r²SCAN has the right sign but over twice the size. No saddle's anisotropy was checked. A migration volume can depend on the supercell's size, mostly in oxides and Ge. In r²SCAN a larger supercell changed 13 of 77 migration volumes by over 10% and 0.5 Å³, with a median of 19% among those. Ten of them were among the 32 in oxides, and two among the five in Ge.", "definitions": "Strain and stress are positive in tension. The conventional cell's a lies along x and its b in the plane of x and y, and tensors are listed as xx, yy, zz, yz, xz and xy. The elastic dipole is minus the formation energy's slope in the strain, with the atoms' chemical potentials fixed. The relaxation volume is that energy's slope in the pressure, where 1 Å³ is 6.24 meV/GPa. It's the crystal's change of volume at a fixed number of sites. An atom's listed neighbours are only its nearest, and may leave out bonds that are over about a tenth longer. A charged defect's values depend on where its electrons go, and have the Fermi level tied to the valence band's top unless they name the conduction band. Where a strain splits either edge, dipoles and slopes take its mean. The barrier is the saddle's energy over the lowest form's, which needn't lie beside it, and leaves out the defect's formation. The migration dipole is the saddle's less the mean over the lowest form's orientations, and a positive migration volume means that pressure raises the barrier. Under biaxial strain the crystal is a film on the named plane with a free face, and under uniaxial stress a bar along the named direction with free sides, both by linear elasticity.", "notes": ["Another path's top lay within 0.15 eV of this saddle, and could come lower under strain.", "This charge needn't be the stable one at a given Fermi level.", "Without strain, one such path runs only within one plane, or any equivalent one, and the search found none as low that spreads further."], "host_crystal": {"space_group": "P2_1/c", "a_b_c_Å": {"r²SCAN": [5.153, 5.225, 5.33], "HSE06": [5.15, 5.197, 5.323], "PBEsol": [5.128, 5.211, 5.296]}, "β_in_r²SCAN_degrees": 99.4, "volume_per_atom_Å3": {"r²SCAN": 11.8, "HSE06": 11.71, "PBEsol": 11.63}, "bulk_modulus_GPa": {"r²SCAN": 176, "HSE06": 203, "PBEsol": 170}, "elastic_constants_in_r²SCAN_GPa": {"C11": 320, "C12": 175, "C13": 88, "C15": 48, "C22": 399, "C23": 166, "C25": -6, "C33": 248, "C35": 9, "C44": 86, "C46": -10, "C55": 89, "C66": 130}, "band_gap_eV": {"r²SCAN": 4.15, "HSE06": 5.3, "PBEsol": 3.59}, "gap_under_pressure_meV_per_GPa": {"r²SCAN": 0.8, "HSE06": -3.6, "PBEsol": 6.0}}, "lowest_form": {"charge": 2, "net_spin_μB": 0, "structure_in_r²SCAN": {"point_group_within_0.1_Å": "1", "in_words": "One Zn lies between the sites, with 5 O at 1.92 to 2.11 Å, 1 Zr at 2.53 Å and 1 Zr at 2.71 Å. The host's other largest moves are Zr by 0.33 Å.", "nearest_atoms_Å": ["Zn 0.00 0.00 0.00", "O 0.94 -1.52 -0.70", "O 0.36 1.07 -1.57", "O 0.40 -0.59 1.93", "O -1.83 -0.92 0.31", "O -0.11 1.86 0.98", "Zr -1.50 0.54 1.96", "Zr 2.28 0.03 -1.45"]}, "Bader_charges_and_volumes_in_r²SCAN": "Zn +1.24 e and 8.6 Å³; the perfect host's O -1.34 e and 12.7 Å³; the perfect host's Zr +2.69 e and 10.0 Å³", "elastic_dipole_eV": {"r²SCAN": [3.1, 12.2, 8.3, 1.0, -4.3, -5.0], "HSE06": [4.4, 12.4, 11.5, 1.1, -4.7, -5.0], "PBEsol": [2.2, 12.0, 7.0, 1.1, -3.6, -4.6]}, "relaxation_volume_Å3": {"r²SCAN": 6.7, "HSE06": 7.6, "PBEsol": 5.9}, "relaxation_volume_with_the_Fermi_level_at_the_conduction_band_Å3": {"r²SCAN": 6.9, "HSE06": 6.5, "PBEsol": 7.8}}, "saddle": {"charge": 2, "net_spin_μB": 0, "structure_in_r²SCAN": {"point_group_within_0.1_Å": "1", "in_words": "One Zn lies between the sites, with 4 O at 1.79 to 1.95 Å and 3 Zr at 2.48 to 2.57 Å. The host's other largest moves are Zr by 0.36 Å and Zr by 0.35 Å.", "nearest_atoms_Å": ["Zn 0.00 0.00 0.00", "O -0.95 -0.74 -1.32", "O 1.71 -0.44 0.34", "O -1.28 0.29 1.39", "O -0.34 1.90 -0.28", "Zr 0.45 1.54 1.89", "Zr 1.05 -2.00 -1.18", "Zr -2.30 0.98 -0.62"]}, "Bader_charges_and_volumes_in_r²SCAN": "Zn +1.20 e and 8.8 Å³", "elastic_dipole_eV": {"r²SCAN": [12.4, 25.9, 17.0, 8.3, 3.3, -7.0], "HSE06": [14.5, 26.2, 21.7, 9.0, 2.4, -7.5], "PBEsol": [11.2, 25.6, 15.0, 8.1, 3.8, -6.6]}, "relaxation_volume_Å3": {"r²SCAN": 13.0, "HSE06": 15.0, "PBEsol": 11.7}, "relaxation_volume_with_the_Fermi_level_at_the_conduction_band_Å3": {"r²SCAN": 13.3, "HSE06": 13.8, "PBEsol": 13.6}}, "hop": {"largest_moves_between_its_ends": "Zn by (-0.4, -2.1, 2.6) Å", "barrier_eV": {"r²SCAN": 2.11, "HSE06": 2.18, "PBEsol": 2.07}, "migration_dipole_eV": {"r²SCAN": [9.3, 13.7, 8.7, 8.3, 7.6, -7.0], "HSE06": [10.1, 13.8, 10.2, 9.0, 7.1, -7.5], "PBEsol": [9.0, 13.5, 8.0, 8.1, 7.5, -6.6]}, "migration_volume_Å3": {"r²SCAN": 6.3, "HSE06": 7.3, "PBEsol": 5.8}, "slopes_of_the_barrier": {"meV_per_%_of_biaxial_strain": {"(0 0 1)": {"r²SCAN": -114, "HSE06": -112, "PBEsol": -123}}, "meV_per_%_of_strain_under_uniaxial_stress": {"[1 0 0]": {"r²SCAN": 12, "HSE06": 4, "PBEsol": 14}}}, "classical_rates_with_an_assumed_prefactor_of_1e13_per_s": {"at_400_°C": {"log10_of_hops_per_s": {"r²SCAN": -2.8, "HSE06": -3.3, "PBEsol": -2.5}, "factor_at_1_GPa_of_pressure": {"r²SCAN": 0.51, "HSE06": 0.45, "PBEsol": 0.54}, "range_of_the_methods_in_decades": 0.8}}}, "agreement_of_the_methods": "Each of the defect's volumes and slopes has 3 methods. Of the 7 that aren't close to zero, they agree on every sign, and their range is a median 21% of the largest size.", "series_in_r²SCAN": {"hydrostatic_pressure": {"volume_change_%": [-1.5, 0.0, 1.5], "pressure_GPa": [2.44, 0.0, -2.84], "lowest_form": {"mean_distance_from_Zn_to_its_5_nearest_O_Å": [2.017, 2.02, 2.027]}, "saddle": {"mean_distance_from_Zn_to_its_4_nearest_O_Å": [1.862, 1.866, 1.874]}, "barrier_eV": [2.193, 2.105, 1.989]}, "biaxial_strain_on_(0 0 1)": {"strain_%": [-2.0, -1.0, 0.0, 1.0, 2.0], "stress_GPa": [-7.99, -4.03, 0.0, 3.92, 7.67], "volume_change_per_unit_strain": 0.99, "lowest_form": {"mean_distance_from_Zn_to_its_5_nearest_O_Å": [2.016, 2.016, 2.02, 2.027, 2.041]}, "saddle": {"mean_distance_from_Zn_to_its_4_nearest_O_Å": [1.855, 1.86, 1.866, 1.874, 1.882]}, "barrier_eV": [2.291, 2.213, 2.105, 1.987, 1.866]}, "uniaxial_stress_along_[1 0 0]": {"strain_%": [-1.0, 0.0, 1.0], "stress_GPa": [-2.08, 0.0, 2.22], "volume_change_per_unit_strain": 0.52, "lowest_form": {"mean_distance_from_Zn_to_its_5_nearest_O_Å": [2.02, 2.02, 2.021]}, "saddle": {"mean_distance_from_Zn_to_its_4_nearest_O_Å": [1.864, 1.866, 1.869]}, "barrier_eV": [2.087, 2.105, 2.112]}}, "run_times": ["r²SCAN relaxation and search for lower states of the perfect supercell, in the DFT code (144 atoms): 147 s on 8 vCPUs (AMD EPYC).", "r²SCAN relaxation and search for lower states, in the DFT code (145 atoms): 178 s on 8 vCPUs (AMD EPYC).", "r²SCAN relaxations and searches for lower states under strain of the perfect supercell, in the DFT code, 3 runs (144 atoms): 333 to 593 s each on 8 vCPUs (AMD EPYC).", "r²SCAN relaxations and searches for lower states under strain, in the DFT code (145 atoms): 2,244 s on 8 vCPUs (Intel Xeon).", "r²SCAN saddle search and search for lower states, in the DFT code (145 atoms): 552 s on 8 vCPUs (AMD EPYC).", "r²SCAN saddle searches and searches for lower states under strain, in the DFT code (145 atoms): 1,928 s on 8 vCPUs (Intel Xeon).", "HSE06 relaxation and search for lower states of the perfect supercell, in the DFT code (144 atoms): 37 s on one H200.", "HSE06 relaxation and search for lower states, in the DFT code (145 atoms): 29 s on one H200.", "HSE06 saddle search and search for lower states, in the DFT code (145 atoms): 39 s on one H200.", "PBEsol relaxation and search for lower states of the perfect supercell, in the DFT code (144 atoms): 89 s on 8 vCPUs (AMD EPYC).", "PBEsol relaxation and search for lower states, in the DFT code (145 atoms): 95 s on 8 vCPUs (AMD EPYC).", "PBEsol saddle search and search for lower states, in the DFT code (145 atoms): 124 s on 8 vCPUs (AMD EPYC)."]}